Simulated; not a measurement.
{"material": "amorphous Sb₃₂Ge₂₅Ga₁₃S₃₀", "nominal_atomic_percent": {"Ga": 13.0, "Ge": 25.0, "S": 30.0, "Sb": 32.0}, "how_its_cells_were_made": "A learned potential (a NEP) cooled 6 melts of about 100 atoms (starting temperature 1200 K) at 0.7 K/ps, under 0.3 GPa, and another, PET-MAD, annealed them. VASP, in r²SCAN+rVV10 without spin, then relaxed each glass's atoms and volume at 0 K. The melts were cooled under a load, which was chosen to bring six trial glasses near their measured densities. So fast a quench leaves more disorder than a real glass has, and the composition may really crystallise or unmix.", "cell": "Number 4 of 6. One cell's values scatter about the glass's.", "atoms_in_the_cell": {"Ga": 13, "Ge": 26, "S": 31, "Sb": 33}, "structure": {"method": "A learned potential's quench, last relaxed in r²SCAN+rVV10 by our DFT code.", "cubic_cell_side_angstrom": 13.89, "positions_angstrom": {"Ga": [[11.19, 13.76, 12.28], [10.29, 10.12, 11.31], [10.03, 7.29, 0.19], [3.7, 13.29, 10.78], [12.95, 1.4, 9.81], [5.74, 0.83, 8.04], [9.71, 10.92, 0.83], [12.38, 9.85, 7.41], [10.49, 7.17, 6.36], [11.18, 11.83, 4.61], [13.59, 0.17, 6.26], [11.79, 8.53, 3.27], [2.37, 1.38, 8.07]], "Ge": [[2.77, 1.45, 0.08], [5.2, 7.81, 2.28], [1.73, 8.37, 9.18], [10.1, 1.24, 5.64], [4.72, 5.08, 13.2], [12.92, 2.78, 3.79], [3.25, 9.29, 10.86], [13.47, 8.12, 10.32], [7.96, 10.4, 10.51], [1.12, 1.62, 3.05], [0.62, 4.8, 8.41], [5.26, 7.55, 13.72], [7.24, 8.62, 12.42], [4.63, 2.96, 0.72], [1.51, 9.96, 2.95], [6.96, 8.24, 6.15], [2.37, 6.03, 9.65], [10.38, 3.59, 12.72], [9.43, 0.31, 10.6], [13.43, 6.22, 0.1], [2.17, 9.19, 6.86], [6.86, 13.26, 13.68], [8.28, 5.6, 8.1], [0.45, 12.0, 9.5], [7.61, 12.75, 11.37], [3.05, 13.01, 1.11]], "S": [[10.11, 5.0, 6.94], [7.71, 1.88, 7.78], [3.22, 11.36, 11.9], [0.49, 10.95, 7.31], [8.9, 5.34, 13.52], [12.8, 13.49, 8.35], [3.55, 13.44, 3.26], [11.28, 10.64, 2.53], [13.33, 0.26, 11.7], [3.52, 1.37, 11.82], [9.99, 7.56, 4.23], [12.25, 2.04, 5.91], [8.69, 7.99, 7.72], [8.52, 8.89, 0.76], [13.38, 12.42, 4.67], [12.59, 7.66, 7.0], [4.28, 2.49, 8.21], [5.56, 13.32, 6.27], [8.28, 12.51, 1.42], [5.83, 13.18, 9.89], [13.78, 8.95, 4.25], [11.19, 11.49, 13.03], [1.76, 0.92, 5.97], [10.56, 10.82, 6.51], [11.36, 2.84, 9.18], [11.0, 8.03, 12.18], [9.91, 13.59, 4.05], [0.97, 2.68, 9.41], [12.13, 9.98, 9.77], [2.57, 13.11, 8.84], [11.71, 6.78, 1.62]], "Sb": [[0.8, 11.61, 0.9], [2.65, 7.46, 2.8], [13.64, 5.31, 4.2], [6.7, 5.68, 2.88], [1.21, 4.76, 1.7], [5.57, 8.34, 9.93], [5.46, 10.36, 3.13], [2.66, 8.12, 13.15], [4.99, 11.35, 0.29], [4.89, 5.72, 8.95], [13.48, 8.7, 12.96], [8.77, 3.26, 4.45], [8.16, 6.26, 11.23], [7.14, 2.02, 0.37], [10.31, 1.5, 0.47], [12.82, 4.42, 12.1], [10.78, 3.53, 2.44], [7.07, 11.65, 7.15], [9.2, 2.99, 10.39], [7.9, 10.27, 4.65], [2.23, 5.44, 12.25], [0.16, 2.22, 0.44], [1.83, 4.39, 5.89], [3.16, 11.4, 4.6], [3.36, 6.85, 5.65], [13.23, 13.66, 2.38], [9.21, 13.85, 7.84], [6.83, 1.53, 3.2], [4.98, 9.55, 7.44], [6.12, 5.74, 5.67], [4.74, 3.57, 3.3], [6.08, 4.25, 11.09], [12.21, 5.82, 9.62]]}}, "density": {"method": "The volume that VASP's r²SCAN+rVV10 gave after the learned potential's quench.", "known_error": "It was about 4% under the measured density in 32 chalcogenide glasses and films.", "g_per_cm3": 4.84}, "thermal_conductivity": {"method": "Calculated by the harmonic theory of Allen and Feldman, in r²SCAN+rVV10 without spin, by our plane-wave PAW DFT code. That relaxed the cell's atoms again at its volume, to 0.003 eV/Å, and found its force constants by perturbation theory, at 420 eV and Γ. They were interpolated to 4×4×4 wavevectors. The long-ranged forces of the Born charges are left out in this cell, where the filled and empty levels at that k-point, which may be a defect's, lie within 0.5 eV, and the levels there are smeared by 0.05 eV. A mode's diffusivity sums its couplings to the others by the heat flux, and we gave that sum's delta function a Gaussian's standard deviation of 0.46 meV, which is four spacings of the lower half of the modes. The modes have Bose–Einstein statistics, and the structure is frozen at every temperature. Anharmonicity, the long free paths of sound waves, any electrons' heat and a film's interfaces are left out.", "known_error": "It usually reads low, and it failed its check on changes. For about 35 chalcogenide glasses and films at room temperature, it gave a median of about 0.75 of the measured value, and 0.6 to 1.15 for eight in ten. Most bulk selenides read about 0.7, as did Ge₂Sb₂Te₅, the best-measured film, while one laboratory's films and two Te-rich glasses mostly read high. It followed the changes among bulk Ge–Ga–Se glasses, but among like tellurides it did worse than assuming none. Other temperatures are unchecked, and many such glasses soften or crystallise below 600 K.", "at_300_k_w_per_m_k": 0.188, "along_x_y_and_z_at_300_k_w_per_m_k": [0.196, 0.182, 0.186], "by_temperature_w_per_m_k": {"100 K": 0.165, "150 K": 0.178, "200 K": 0.184, "250 K": 0.186, "300 K": 0.188, "400 K": 0.19, "500 K": 0.191, "600 K": 0.191}}, "run_times": ["r²SCAN+rVV10 relaxation, perturbation theory and Allen–Feldman sums in our DFT code (103 atoms): 2,727 s on 16 vCPUs (AMD EPYC)."]}